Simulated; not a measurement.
{"formula": "Mn3Al2Si3", "space_group": "P-1", "property": "surface energy and work function", "of": {"face": "(1 0 -1)", "termination": "MnAl, with Si at 0.46 Å beneath it as cut"}, "method": {"name": "r²SCAN on a slab", "program": "dft", "known_error": "In our r²SCAN tests on four faces of Fe and Ni, work functions were 0.25 to 1.0 eV too low, and Fe's mean surface energy matched measurement; other magnets' are untested."}, "notes": ["The slab was started in the crystal's magnetic order, and no other was tried at the face.", "The surface stress is rough: in our test on one face of a metal, it went from 0.8 to 1.9 N/m with the mesh and the thickness.", "The moments are sizes, for each element's outermost atoms, however deep those lie. Each is within a sphere whose radius is about 0.4 of its atom's shortest bond, so a change in that bond at the face changes the value by that alone.", "The slab is bare and stoichiometric. A learned potential (PET-OMat) chose its cut and starting positions, from which r²SCAN relaxed it. A reconstruction may have been missed, and no other thickness was tried.", "The remaining notes are on the crystal's structure and ground state.", "r²SCAN can give a metal moments that are too large, or that the real one lacks, and can choose the wrong order."], "caution": "The crystal's structure or ground state is in some doubt; see the notes after the results.", "values": {"surface_energy_J_per_m2": 1.53, "work_function_eV": 4.36, "tensile_surface_stress_averaged_over_directions_N_per_m": 0.6, "outer_atoms_move_out_from_slab_middle_A": {"Al": 0.04, "Mn": -0.23}, "moment_within_spheres_of_topmost_atoms_μB": {"Mn": 2.98}, "their_moment_within_spheres_in_the_crystal_μB": {"Mn": 1.83}}, "structure": {"cell": {"a": 4.698, "b": 6.312, "c": 7.54, "alpha": 99.7, "beta": 106.91, "gamma": 101.34}, "sites": [["Mn", "2i", 0.0201, 0.3006, 0.4077], ["Mn", "2i", 0.1263, 0.3269, 0.0625], ["Mn", "2i", 0.3867, 0.0451, 0.2292], ["Al", "2i", 0.0783, 0.6617, 0.275], ["Al", "2i", 0.4084, 0.6787, 0.0213], ["Si", "2i", 0.1658, 0.9882, 0.8817], ["Si", "2i", 0.2754, 0.046, 0.5278], ["Si", "2i", 0.4541, 0.5645, 0.6525]], "relaxed_in": "r²SCAN", "starting_structure": "a guess, made by putting other elements into another crystal's structure, and relaxing or resizing it with learned potentials", "slab": {"atoms": 96, "thickness_A": 13.2, "surface_cell": {"a": 7.64, "b": 12.74, "gamma": 108.3}}}, "ground_state": {"method": "r²SCAN", "program": "dft", "energy_above_hull_meV_per_atom": 78, "magnetic_order": "antiferromagnetic"}, "notes_on_the_results": {"notes": ["The cut breaks 13.0 Mn–Si (2.49 to 2.55 Å), 8.7 Al–Si (2.44 to 2.83 Å), 8.7 Mn–Al (2.45 to 2.55 Å), 6.5 Mn–Mn (2.73 to 2.88 Å), 2.2 Al–Al (2.57 Å) and 2.2 Si–Si (2.43 Å) bonds per nm², besides 6.5 Al–Si (2.87 to 3.18 Å) contacts, for the two new faces together.", "The remaining notes are on the crystal's structure and ground state.", "Against the structure on which the magnetic orders were first compared, the lowest one's relaxation strains the crystal by up to 3.7% and shifts atoms by up to 0.42 Å."]}, "run_times": {"this_property": ["The learned potential PET-OMat, first guess at the structure, which DFT may not use (32 atoms): 11 s on 4 vCPUs (AMD EPYC).", "The learned potential PET-OMat, screening and relaxations of candidate slabs, 5 runs: from 49 s (at most 96 atoms, 1 face) to 3.2 min (at most 96 atoms, 9 faces) on 16 vCPUs, summing to 9.2 min.", "r²SCAN relaxation in a fixed cell, 4 runs (spin-polarised, cell with vacuum): from 2.0 min (32 atoms, 40 k-points, 6 steps) to 7.0 min (96 atoms, 15 k-points, 7 steps) on 16 vCPUs, summing to 15 min.", "r²SCAN single point, 7 runs (spin-polarised): from 2.8 min (32 atoms, 96 k-points, cell with vacuum) to 7.4 min (64 atoms, 60 k-points, cell with vacuum) on 16 vCPUs (Intel Xeon), summing to 33 min.", "Together these used 15 vCPU-hours.", "These runs were for 4 cuts of its faces together."]}}